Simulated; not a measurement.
{"formula": "Ba3SrNb2O9", "space_group": "P6_3/m", "property": "vacancy", "of": {"defect": "Ba vacancy", "charge": 0}, "method": {"name": "r²SCAN supercell, relaxed in a fixed cell", "program": "dft", "known_error": "In 25 pure metals the vacancy's energy was 0.3 eV from the measured one on average and up to 1.1 eV off, and five vacancies other than O's in compounds with a gap were 0.2 to 1.1 eV too low; no alloy or metallic compound was checked, and of magnetic compounds only two oxides, whose O vacancies were 0.3 and 0.9 eV too high."}, "notes": ["Only the neutral defect was calculated, though in a crystal with a gap a charged one may cost less.", "An element's sites are numbered in the order in which the structure lists them.", "The remaining notes are on the crystal's structure and ground state.", "In a wide-gap oxide of Ti, V, Nb, Ta, Mo or W, the gap in r²SCAN is typically 0 to 15% below the measured edge of absorption, by our tests."], "caution": "Some of these results are doubtful; see the notes after them.", "structure": {"cell": {"a": 6.077, "c": 15.499}, "sites": [["Ba", "2a", 0, 0, 0.25], ["Ba", "4f", "1/3", "2/3", 0.122], ["Sr", "2b", 0, 0, 0], ["Nb", "4f", "1/3", "2/3", 0.654], ["O", "6h", 0.4754, 0.0425, 0.25], ["O", "12i", 0.1156, 0.354, 0.5993]], "relaxed_in": "r²SCAN", "starting_structure": "a measured one from the Crystallography Open Database"}, "values": {"formation_energy_with_its_atom_put_in_its_element_eV": null, "element_as": null, "change_of_net_moment_muB": null}, "ground_state": {"method": "r²SCAN", "program": "dft", "energy_above_hull_meV_per_atom": 0, "magnetic_order": "none"}, "notes_on_the_results": {"notes": ["Those differ slightly, which adds to the error of any difference between the runs, and can by itself fail a check.", "Its energy isn't settled. Of the 60 atoms over 5.1 Å away, it moves 11 by more than the 0.5 Å that is allowed. The largest such move is O's 1.03 Å, so the supercell may be too small for it, or the crystal unstable. In a supercell of 90 atoms that repeats every 10.5 Å, the calculation gave 7.94 eV for the vacancy on Ba2, against bcc Ba (space group Im-3m). A lone vacancy's energy in this crystal may be very different, so nothing here counts as a value. A learned potential (PET-OMat) gave DFT its first guess. Eight further starting structures for DFT had a new bond between two of the vacancy's anions. One of those gave the lowest form."]}, "run_times": {"this_property": ["The learned potential PET-OMat, relaxations of a supercell with a vacancy (89 atoms, 2 defect positions): 5.3 min on 16 vCPUs (AMD EPYC).", "r²SCAN relaxation in a fixed cell, 19 runs (2×2×2 k-mesh): from 35 s (89 atoms, 7 steps) to 12 min (89 atoms, spin-polarised, 20 steps) on 16 vCPUs (Intel Xeon), summing to 65 min.", "r²SCAN single point, 37 runs (89 atoms): from 37 s to 3.7 min (both of those: 2×2×2 k-mesh, spin-polarised) on 16 vCPUs (Intel Xeon), summing to 72 min.", "r²SCAN single point, 2 runs (30 atoms): 28 s (24 k-points) and 39 s (54 k-points) on 4 vCPUs (Intel Xeon).", "r²SCAN single point, 3 runs (89 atoms, 2×2×2 k-mesh, spin-polarised): 5.2 to 7.8 min each on 16 vCPUs (Intel Xeon), summing to 20 min.", "Together these used 43 vCPU-hours.", "Its runs, timed or not, include those on the perfect crystal, but not any shared ones behind its element's energy."]}}